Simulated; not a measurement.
{"formula": "ZrCuSi2", "space_group": "P4/nmm", "property": "Bader charges", "method": {"name": "r²SCAN, with Bader's analysis of the density", "program": "our DFT code", "known_error": "In our tests on over 100 crystals, our DFT code's and VASP's mean charges of an element differed by 0.01 e in the median, and by about 0.3 e at most, in perchlorates, where our DFT code's match a calculation with all the electrons."}, "notes": ["A Bader charge is not an oxidation state: in a salt it's usually smaller, and in an alloy it also counts how the atoms share the space.", "Our own script averages the atoms' charges, and gives any maximum of the density on a bond between two like atoms of a non-metal or metalloid to those atoms.", "Electrons between the atoms, as in an electride, count as an atom's unless the density has a maximum there."], "values": {"mean_charges_e": {"Zr": 1.49, "Cu": -0.28, "Si": -0.61}, "mean_basin_volumes_Å3": {"Zr": 13.8, "Cu": 12.4, "Si": 17.8}}, "structure": {"origin_choice": 2, "cell": {"a": 3.686, "c": 9.11}, "sites": [["Zr", "2c", 0.25, 0.25, 0.2652], ["Cu", "2a", 0.75, 0.25, 0], ["Si", "2b", 0.75, 0.25, 0.5], ["Si", "2c", 0.25, 0.25, 0.8342]], "relaxed_in": "r²SCAN", "starting_structure": "a calculated one from the Materials Project"}, "ground_state": {"method": "r²SCAN", "program": "our DFT code", "energy_above_hull_meV_per_atom": 23, "magnetic_order": "none"}, "run_times": {"this_property": ["Our DFT code, r²SCAN single point with Bader charges (8 atoms, 726 k-points): 13 s on 4 vCPUs (AMD EPYC)."]}}